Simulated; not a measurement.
{"formula": "BaEuMgAs2", "space_group": "Cmc2_1", "property": "magnetic ground state among collinear orders", "method": {"name": "r²SCAN+rVV10", "program": "dft", "known_error": "On compounds whose moments are Eu's in our tests, it told rightly whether a magnet has a net moment or is an antiferromagnet in 40 of 65, gave a net moment to 25 of the 51 antiferromagnets, and gave moments to all 6 that have no magnetic order. Its competing phases and elements may have used any of our builds. Put on one zero, their energies agreed within 0.13 meV per atom in nine of ten, but about one magnetic run in fifty ended in another state."}, "notes": ["The moments are spins alone, and a site's is that within a sphere whose radius is about 0.4 of its atom's shortest bond.", "A label such as As2 counts that element's sites, in the structure's order.", "The polarisation is averaged over about 0.1 eV.", "r²SCAN can make the volume of a compound of divalent Eu 5% too small."], "caution": "Some of these results are doubtful; see the notes after them.", "structure": {"cell": {"a": 4.501, "b": 17.629, "c": 7.308}, "sites": [["Ba", "4a", 0, 0.2005, 0], ["Eu", "4a", 0, 0.0288, 0.3019], ["Mg", "4a", 0, 0.407, 0.1425], ["As", "4a", 0, 0.1634, 0.5527], ["As", "4a", 0, 0.4446, 0.5096]], "relaxed_in": "r²SCAN+rVV10", "starting_structure": "a calculated one, made by putting other elements into a structure from the Materials Project or the Crystallography Open Database and relaxing it with the learned potential PET-OMat"}, "values": {"magnetic_order": "ferromagnetic", "kind_of_order_is_decided_in_this_method": false, "net_moment_μB_per_formula_unit": 7.0, "magnetisation_T": 0.56, "site_moments_μB": {"Eu": 6.81, "As2": -0.06}, "spin_polarisation_at_fermi_level_percent": 88, "list_of_orders": [{"order": "parallel spins", "energy_meV_per_magnetic_atom": 0}, {"order": "spins opposed in none of the Eu–Eu pairs at 3.79 Å, none at 4.50 Å and all at 8.90 Å", "energy_meV_per_magnetic_atom": 0.8}, {"order": "spins opposed in none of the Eu–Eu pairs at 3.79 Å, all at 4.50 Å and half at 8.90 Å", "energy_meV_per_magnetic_atom": 8.4}, {"order": "spins opposed in half of the Eu–Eu pairs at 3.79 Å, none at 4.50 Å and half at 8.90 Å", "energy_meV_per_magnetic_atom": 9.6}, {"order": "spins opposed in all of the Eu–Eu pairs at 3.79 Å, none at 4.50 Å and none at 8.90 Å", "energy_meV_per_magnetic_atom": 15.5}]}, "ground_state": {"method": "r²SCAN+rVV10", "program": "dft", "energy_above_hull_meV_per_atom": 0}, "notes_on_the_results": {"notes": ["By their coarse meshes of k-points, the list's energies can be several meV off.", "The magnetic order is undecided, since the lowest states are too close to rank with confidence. One of them has opposed spins and no net moment, and the values are for another.", "This is the lowest state found from eight collinear starts. The list's distances and energies, per Eu, are from rougher runs with fewer k-points, on the structure relaxed from parallel spins. With the full k-points, and relaxed only where that promised a gain, the best other state lies 1.1 meV per Eu higher. The list leaves out further states, from +14.5 up.", "It isn't a half-metal: the minority spin has a gap of 1.15 eV, but the Fermi level lies 0.06 eV above it. r²SCAN puts europium's filled 4f states too high, which often closes a gap, and then makes its magnetic order and spin polarisation unreliable. In that functional the crystal's electrons nearly fill whole bands, so the real one may well be a semiconductor.", "r²SCAN+rVV10 can choose the wrong magnetic order in a metal."]}}